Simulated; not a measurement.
{"material": "amorphous Dy₀.₈Zr₀.₂O₁.₆ on 4H-SiC", "family": "amorphous insulators on GaN and silicon carbide", "design": {"channel": "4H-SiC", "host": "Dy", "guest": "Zr", "share": 0.2, "nitrogen": 0}, "what": "one periodic stack of partly crystallised Dy₀.₈Zr₀.₂O₁.₆ and 4H-SiC(0001), with two interfaces", "formula": "Dy28Zr7C120H24O68Si120", "method": "Quenched from the melt with the learned potential PET-MAD, and partly relaxed in r²SCAN (our DFT code) with the channel's inner planes held. The barriers use this stack's line-up, HSE06 edges for the channel, and dielectric-dependent PBE0 edges for the vibrating glass. The channel is two mirrored halves, whose backs are capped with hydrogen and face each other across a gap.", "check_against_measurements": {"summary": "Barriers for holes were compared with 18 photoemission values from three groups, mostly of simple oxides on GaN. A change of insulator within one group's values was 0.63 eV off, against 1.03 eV for predicting no change, but among the metal oxides alone it was hardly better than predicting no change. Barriers for electrons failed the same check (1.6 eV off, no better than no change), and oxynitrides, the interface's own dipole and the other properties are unchecked.", "properties": {"barrier for holes": {"bar": "missed, with an error in a change of 0.63 eV, where 0.5 was allowed and predicting no change gives 1.03", "least_change_taken_as_resolved": "0.65 eV"}}, "failed": {"barrier for electrons": "an error in a change of 1.63 eV, against a bar of 0.50 and 1.60 for predicting no change"}}, "known_limit": "Against 12 measured cases on GaN and SiC, ten of this method's conduction edges were within about 0.8 eV, as often high as low. MgO's was about 3 eV too low, and that of an oxide of Al and Ti 1.5 eV too high. So a change in the barrier for electrons between insulators was no better than predicting none. Where our DFT code holds a lanthanide's 4f shell in the core, it uses pslibrary's PAW files with an added f projector. That projector was set by agreement with VASP, so a repeat in VASP isn't wholly independent.", "caveats": ["The learned potential treated Dy as Y. DFT has Dy with its 4f shell in the core, so the edges leave out any 4f levels.", "By our own rule, a cell is partly crystallised if its cations' strongest Bragg peak is over half a perfect crystal's. Glassy ones have 0.15 to 0.4 of it, and some lie between.", "The hybrid's gaps of these glasses can miss those of real films by about 2 eV either way. Silica's is 9.9 eV against a measured 8.9 (Afanas'ev and Stesmans, 2000), and MgO's barriers on GaN are 2.3 eV for holes and 0.1 for electrons, against a measured 1.2 and 2.8 (Supardan and colleagues, 2019)."], "caution": "Some of these results are doubtful; see the notes after them.", "quench_ps": 13.8, "partly_crystallised": true, "strongest_bragg_peak_of_the_cations": 0.654, "barriers_ev": {"electrons": -0.024, "holes": 2.747}, "r2scan_gap_at_one_k_point_ev": 2.291, "largest_force_left_ev_angstrom": 0.159, "structure_from_learned_potential": {"lattice_angstrom": [[9.228, 5.328, 0.0], [-9.228, 5.328, 0.0], [0.0, 0.0, 44.992]], "sites_fractional": [["Si", 0.0013, 0.499, 0.6097], ["Si", 0.1636, 0.8321, 0.6083], ["Si", 0.0042, 0.0016, 0.6092], ["Si", 0.1693, 0.3338, 0.6106], ["Si", 0.3325, 0.6665, 0.6091], ["Si", 0.3384, 0.168, 0.6087], ["Si", 0.505, 0.5014, 0.6107], ["Si", 0.6692, 0.8323, 0.6097], ["Si", 0.496, 0.9955, 0.6088], ["Si", 0.6671, 0.3305, 0.6095], ["Si", 0.8366, 0.6694, 0.6091], ["Si", 0.8342, 0.1639, 0.6097], ["C", 0.1662, 0.6652, 0.5949], ["C", 0.3331, 0.9989, 0.5946], ["C", 0.1698, 0.1689, 0.5957], ["C", 0.3358, 0.4996, 0.5966], ["C", 0.501, 0.8317, 0.5955], ["C", 0.5039, 0.3358, 0.5953], ["C", 0.6677, 0.6662, 0.5954], ["C", 0.8355, 0.9999, 0.5955], ["C", 0.6666, 0.1633, 0.596], ["C", 0.8344, 0.4991, 0.5958], ["C", 0.0001, 0.8351, 0.5945], ["C", 0.0013, 0.3313, 0.596], ["Si", 0.1663, 0.6662, 0.5532], ["Si", 0.3333, 0.9998, 0.553], ["Si", 0.167, 0.1672, 0.5535], ["Si", 0.3338, 0.4996, 0.5538], ["Si", 0.5001, 0.8329, 0.5533], ["Si", 0.501, 0.3343, 0.5534], ["Si", 0.6665, 0.6663, 0.5534], ["Si", 0.8337, 1.0, 0.5534], ["Si", 0.6666, 0.1661, 0.5534], ["Si", 0.8335, 0.4999, 0.5536], ["Si", 0.9998, 0.8338, 0.553], ["Si", 0.0003, 0.3328, 0.5536], ["C", 0.1667, 0.5, 0.5393], ["C", 0.3333, 0.8333, 0.5393], ["C", 0.1667, 1.0, 0.5393], ["C", 0.3333, 0.3333, 0.5393], ["C", 0.5, 0.6667, 0.5393], ["C", 0.5, 0.1667, 0.5393], ["C", 0.6667, 0.5, 0.5393], ["C", 0.8333, 0.8333, 0.5393], ["C", 0.6667, 1.0, 0.5393], ["C", 0.8333, 0.3333, 0.5393], ["C", 0.0, 0.6667, 0.5393], ["C", 0.0, 0.1667, 0.5393], ["Si", 0.1667, 0.5, 0.4972], ["Si", 0.3333, 0.8333, 0.4972], ["Si", 0.1667, 1.0, 0.4972], ["Si", 0.3333, 0.3333, 0.4972], ["Si", 0.5, 0.6667, 0.4972], ["Si", 0.5, 0.1667, 0.4972], ["Si", 0.6667, 0.5, 0.4972], ["Si", 0.8333, 0.8333, 0.4972], ["Si", 0.6667, 1.0, 0.4972], ["Si", 0.8333, 0.3333, 0.4972], ["Si", 0.0, 0.6667, 0.4972], ["Si", 0.0, 0.1667, 0.4972], ["C", 0.1667, 0.6667, 0.4832], ["C", 0.3333, 0.0, 0.4832], ["C", 0.1667, 0.1667, 0.4832], ["C", 0.3333, 0.5, 0.4832], ["C", 0.5, 0.8333, 0.4832], ["C", 0.5, 0.3333, 0.4832], ["C", 0.6667, 0.6667, 0.4832], ["C", 0.8333, 0.0, 0.4832], ["C", 0.6667, 0.1667, 0.4832], ["C", 0.8333, 0.5, 0.4832], ["C", 0.0, 0.8333, 0.4832], ["C", 0.0, 0.3333, 0.4832], ["Si", 0.1667, 0.6667, 0.4412], ["Si", 0.3333, 0.0, 0.4412], ["Si", 0.1667, 0.1667, 0.4412], ["Si", 0.3333, 0.5, 0.4412], ["Si", 0.5, 0.8333, 0.4412], ["Si", 0.5, 0.3333, 0.4412], ["Si", 0.6667, 0.6667, 0.4412], ["Si", 0.8333, 0.0, 0.4412], ["Si", 0.6667, 0.1667, 0.4412], ["Si", 0.8333, 0.5, 0.4412], ["Si", 0.0, 0.8333, 0.4412], ["Si", 0.0, 0.3333, 0.4412], ["C", 1.0, 0.5, 0.4273], ["C", 0.1667, 0.8333, 0.4273], ["C", 0.0, 0.0, 0.4273], ["C", 0.1667, 0.3333, 0.4273], ["C", 0.3333, 0.6667, 0.4273], ["C", 0.3333, 0.1667, 0.4273], ["C", 0.5, 0.5, 0.4273], ["C", 0.6667, 0.8333, 0.4273], ["C", 0.5, 1.0, 0.4273], ["C", 0.6667, 0.3333, 0.4273], ["C", 0.8333, 0.6667, 0.4273], ["C", 0.8333, 0.1667, 0.4273], ["Si", 1.0, 0.5, 0.3852], ["Si", 0.1667, 0.8333, 0.3852], ["Si", 0.0, 0.0, 0.3852], ["Si", 0.1667, 0.3333, 0.3852], ["Si", 0.3333, 0.6667, 0.3852], ["Si", 0.3333, 0.1667, 0.3852], ["Si", 0.5, 0.5, 0.3852], ["Si", 0.6667, 0.8333, 0.3852], ["Si", 0.5, 1.0, 0.3852], ["Si", 0.6667, 0.3333, 0.3852], ["Si", 0.8333, 0.6667, 0.3852], ["Si", 0.8333, 0.1667, 0.3852], ["C", 0.1667, 0.6667, 0.3712], ["C", 0.3333, 0.0, 0.3712], ["C", 0.1667, 0.1667, 0.3712], ["C", 0.3333, 0.5, 0.3712], ["C", 0.5, 0.8333, 0.3712], ["C", 0.5, 0.3333, 0.3712], ["C", 0.6667, 0.6667, 0.3712], ["C", 0.8333, 0.0, 0.3712], ["C", 0.6667, 0.1667, 0.3712], ["C", 0.8333, 0.5, 0.3712], ["C", 0.0, 0.8333, 0.3712], ["C", 0.0, 0.3333, 0.3712], ["H", 0.1667, 0.6667, 0.3474], ["H", 0.3333, 0.0, 0.3474], ["H", 0.1667, 0.1667, 0.3474], ["H", 0.3333, 0.5, 0.3474], ["H", 0.5, 0.8333, 0.3474], ["H", 0.5, 0.3333, 0.3474], ["H", 0.6667, 0.6667, 0.3474], ["H", 0.8333, 0.0, 0.3474], ["H", 0.6667, 0.1667, 0.3474], ["H", 0.8333, 0.5, 0.3474], ["H", 0.0, 0.8333, 0.3474], ["H", 0.0, 0.3333, 0.3474], ["Si", 0.0024, 0.5017, 0.999], ["Si", 0.1705, 0.836, 0.0003], ["Si", 0.0022, 0.0004, 0.002], ["Si", 0.1637, 0.3317, 0.0], ["Si", 0.3338, 0.6668, 0.0002], ["Si", 0.3297, 0.1664, 0.9999], ["Si", 0.5001, 0.5018, 0.9991], ["Si", 0.6631, 0.8379, 0.0], ["Si", 0.5, 0.0093, 0.0001], ["Si", 0.6723, 0.3391, 0.9995], ["Si", 0.8372, 0.6723, 0.9989], ["Si", 0.831, 0.1697, 0.0002], ["C", 0.1678, 0.6673, 0.0136], ["C", 0.3327, 0.0029, 0.0146], ["C", 0.1661, 0.1685, 0.0149], ["C", 0.3329, 0.4994, 0.0135], ["C", 0.4977, 0.8375, 0.0139], ["C", 0.5015, 0.3353, 0.0129], ["C", 0.6675, 0.67, 0.0127], ["C", 0.833, 0.0016, 0.0138], ["C", 0.6673, 0.1718, 0.0143], ["C", 0.8368, 0.5053, 0.0132], ["C", 0.0018, 0.8337, 0.0145], ["C", 0.9998, 0.3353, 0.014], ["Si", 0.1668, 0.6666, 0.0557], ["Si", 0.3332, 0.0005, 0.0561], ["Si", 0.1667, 0.1672, 0.0563], ["Si", 0.3333, 0.4997, 0.0557], ["Si", 0.4994, 0.8341, 0.0558], ["Si", 0.5004, 0.3336, 0.0554], ["Si", 0.6669, 0.6671, 0.0554], ["Si", 0.833, 0.0002, 0.0559], ["Si", 0.6667, 0.1678, 0.056], ["Si", 0.834, 0.501, 0.0555], ["Si", 0.0002, 0.8329, 0.0562], ["Si", 1.0, 0.3338, 0.0558], ["C", 0.1667, 0.5, 0.0698], ["C", 0.3333, 0.8333, 0.0698], ["C", 0.1667, 1.0, 0.0698], ["C", 0.3333, 0.3333, 0.0698], ["C", 0.5, 0.6667, 0.0698], ["C", 0.5, 0.1667, 0.0698], ["C", 0.6667, 0.5, 0.0698], ["C", 0.8333, 0.8333, 0.0698], ["C", 0.6667, 1.0, 0.0698], ["C", 0.8333, 0.3333, 0.0698], ["C", 0.0, 0.6667, 0.0698], ["C", 0.0, 0.1667, 0.0698], ["Si", 0.1667, 0.5, 0.1119], ["Si", 0.3333, 0.8333, 0.1119], ["Si", 0.1667, 1.0, 0.1119], ["Si", 0.3333, 0.3333, 0.1119], ["Si", 0.5, 0.6667, 0.1119], ["Si", 0.5, 0.1667, 0.1119], ["Si", 0.6667, 0.5, 0.1119], ["Si", 0.8333, 0.8333, 0.1119], ["Si", 0.6667, 1.0, 0.1119], ["Si", 0.8333, 0.3333, 0.1119], ["Si", 0.0, 0.6667, 0.1119], ["Si", 0.0, 0.1667, 0.1119], ["C", 0.1667, 0.6667, 0.1259], ["C", 0.3333, 0.0, 0.1259], ["C", 0.1667, 0.1667, 0.1259], ["C", 0.3333, 0.5, 0.1259], ["C", 0.5, 0.8333, 0.1259], ["C", 0.5, 0.3333, 0.1259], ["C", 0.6667, 0.6667, 0.1259], ["C", 0.8333, 0.0, 0.1259], ["C", 0.6667, 0.1667, 0.1259], ["C", 0.8333, 0.5, 0.1259], ["C", 0.0, 0.8333, 0.1259], ["C", 0.0, 0.3333, 0.1259], ["Si", 0.1667, 0.6667, 0.1679], ["Si", 0.3333, 0.0, 0.1679], ["Si", 0.1667, 0.1667, 0.1679], ["Si", 0.3333, 0.5, 0.1679], ["Si", 0.5, 0.8333, 0.1679], ["Si", 0.5, 0.3333, 0.1679], ["Si", 0.6667, 0.6667, 0.1679], ["Si", 0.8333, 0.0, 0.1679], ["Si", 0.6667, 0.1667, 0.1679], ["Si", 0.8333, 0.5, 0.1679], ["Si", 0.0, 0.8333, 0.1679], ["Si", 0.0, 0.3333, 0.1679], ["C", 1.0, 0.5, 0.1818], ["C", 0.1667, 0.8333, 0.1818], ["C", 0.0, 0.0, 0.1818], ["C", 0.1667, 0.3333, 0.1818], ["C", 0.3333, 0.6667, 0.1818], ["C", 0.3333, 0.1667, 0.1818], ["C", 0.5, 0.5, 0.1818], ["C", 0.6667, 0.8333, 0.1818], ["C", 0.5, 1.0, 0.1818], ["C", 0.6667, 0.3333, 0.1818], ["C", 0.8333, 0.6667, 0.1818], ["C", 0.8333, 0.1667, 0.1818], ["Si", 1.0, 0.5, 0.2239], ["Si", 0.1667, 0.8333, 0.2239], ["Si", 0.0, 0.0, 0.2239], ["Si", 0.1667, 0.3333, 0.2239], ["Si", 0.3333, 0.6667, 0.2239], ["Si", 0.3333, 0.1667, 0.2239], ["Si", 0.5, 0.5, 0.2239], ["Si", 0.6667, 0.8333, 0.2239], ["Si", 0.5, 1.0, 0.2239], ["Si", 0.6667, 0.3333, 0.2239], ["Si", 0.8333, 0.6667, 0.2239], ["Si", 0.8333, 0.1667, 0.2239], ["C", 0.1667, 0.6667, 0.2379], ["C", 0.3333, 0.0, 0.2379], ["C", 0.1667, 0.1667, 0.2379], ["C", 0.3333, 0.5, 0.2379], ["C", 0.5, 0.8333, 0.2379], ["C", 0.5, 0.3333, 0.2379], ["C", 0.6667, 0.6667, 0.2379], ["C", 0.8333, 0.0, 0.2379], ["C", 0.6667, 0.1667, 0.2379], ["C", 0.8333, 0.5, 0.2379], ["C", 0.0, 0.8333, 0.2379], ["C", 0.0, 0.3333, 0.2379], ["H", 0.1667, 0.6667, 0.2617], ["H", 0.3333, 0.0, 0.2617], ["H", 0.1667, 0.1667, 0.2617], ["H", 0.3333, 0.5, 0.2617], ["H", 0.5, 0.8333, 0.2617], ["H", 0.5, 0.3333, 0.2617], ["H", 0.6667, 0.6667, 0.2617], ["H", 0.8333, 0.0, 0.2617], ["H", 0.6667, 0.1667, 0.2617], ["H", 0.8333, 0.5, 0.2617], ["H", 0.0, 0.8333, 0.2617], ["H", 0.0, 0.3333, 0.2617], ["Dy", 0.0685, 0.2158, 0.7458], ["O", 0.8384, 0.6728, 0.6451], ["O", 0.6863, 0.355, 0.9625], ["Dy", 0.4588, 0.8533, 0.9361], ["O", 0.8857, 0.9064, 0.9138], ["Dy", 0.4139, 0.8928, 0.8099], ["O", 0.4999, 0.5028, 0.9622], ["O", 0.174, 0.8406, 0.9641], ["O", 0.3594, 0.8472, 0.7616], ["O", 0.0057, 0.1495, 0.6982], ["O", 0.5653, 0.1318, 0.8146], ["O", 0.137, 0.4611, 0.7053], ["Zr", 0.0508, 0.8687, 0.9339], ["O", 0.6086, 0.856, 0.9014], ["Dy", 0.6429, 0.1317, 0.6774], ["O", 0.6587, 0.9451, 0.7912], ["O", 0.1461, 0.0508, 0.7623], ["O", 0.8623, 0.2232, 0.7586], ["O", 0.8882, 0.7864, 0.7944], ["O", 0.0983, 0.2662, 0.9012], ["O", 0.7003, 0.9791, 0.6991], ["Dy", 0.35, 0.527, 0.6777], ["O", 0.6641, 0.3211, 0.6462], ["O", 0.3355, 0.6603, 0.9635], ["O", 0.6272, 0.7028, 0.7526], ["O", 0.8256, 0.1705, 0.9644], ["Dy", 0.0068, 0.3817, 0.8642], ["Dy", 0.7248, 0.3173, 0.7422], ["Dy", 0.478, 0.4571, 0.7455], ["O", 0.3286, 0.6687, 0.6456], ["Dy", 0.2068, 0.612, 0.7437], ["O", 0.5137, 0.5066, 0.6481], ["Dy", 0.6709, 0.7021, 0.932], ["O", 0.8196, 0.3346, 0.697], ["O", 0.4586, 0.5467, 0.904], ["Dy", 0.6392, 0.7294, 0.8018], ["O", 0.1892, 0.8783, 0.8178], ["Dy", 0.5748, 0.888, 0.7384], ["O", 0.6822, 0.8366, 0.6458], ["Dy", 0.2572, 0.4878, 0.9282], ["O", 0.6651, 0.3786, 0.8439], ["O", 0.4838, 0.985, 0.6457], ["Dy", 0.8506, 0.7046, 0.7443], ["O", 0.1839, 0.9808, 0.9002], ["Dy", 0.1777, 0.7956, 0.8735], ["O", 0.4813, 0.2583, 0.7613], ["Dy", 0.2774, 0.4196, 0.8114], ["Dy", 0.8094, 0.9352, 0.8706], ["O", 0.0025, 0.6868, 0.9111], ["O", 0.2787, 0.6853, 0.9029], ["O", 0.3484, 0.1736, 0.6443], ["O", 0.4997, 0.0244, 0.9642], ["Dy", 0.4324, 0.6936, 0.8684], ["Dy", 0.6106, 0.1638, 0.8636], ["O", 0.8647, 0.811, 0.704], ["Dy", 0.9617, 0.1342, 0.9379], ["O", 0.011, 0.0104, 0.646], ["O", 0.0012, 0.4992, 0.9624], ["Dy", 0.3029, 0.8327, 0.6735], ["Dy", 0.2215, 0.1787, 0.8728], ["O", 0.322, 0.1667, 0.9641], ["O", 0.4249, 0.9156, 0.8604], ["O", 0.8472, 0.6844, 0.9617], ["O", 0.1711, 0.3402, 0.6484], ["O", 0.3419, 0.3474, 0.7069], ["O", 0.6946, 0.5152, 0.9134], ["O", 0.0117, 0.9977, 0.9655], ["Zr", 0.8628, 0.4905, 0.9301], ["O", 0.2445, 0.4438, 0.8571], ["O", 0.0245, 0.0069, 0.8483], ["O", 0.1525, 0.3216, 0.9635], ["O", 0.9671, 0.3726, 0.8149], ["O", 0.0143, 0.6236, 0.7578], ["O", 0.5589, 0.0967, 0.7249], ["Zr", 0.539, 0.3097, 0.8055], ["O", 0.258, 0.9834, 0.7006], ["Zr", 0.8392, 0.9398, 0.6767], ["O", 0.6596, 0.7154, 0.8527], ["Dy", 0.3375, 0.035, 0.744], ["O", 0.0022, 0.4855, 0.6461], ["O", 0.454, 0.2554, 0.8889], ["Dy", 0.2063, 0.1392, 0.6783], ["O", 0.8345, 0.1609, 0.6473], ["O", 0.0092, 0.1417, 0.7964], ["O", 0.3863, 0.7198, 0.7095], ["Dy", 0.7032, 0.5063, 0.6725], ["Dy", 0.5905, 0.488, 0.8721], ["O", 0.3226, 0.2355, 0.826], ["Zr", 0.9901, 0.3384, 0.6755], ["O", 0.2419, 0.4347, 0.7627], ["Dy", 0.9491, 0.5727, 0.8063], ["O", 0.155, 0.8268, 0.6439], ["O", 0.8382, 0.3452, 0.8993], ["O", 0.7404, 0.4359, 0.7851], ["O", 0.4112, 0.6828, 0.8174], ["O", 0.0389, 0.5958, 0.8516], ["Dy", 0.4928, 0.3135, 0.9374], ["O", 0.504, 0.487, 0.798], ["Zr", 0.0742, 0.9752, 0.8052], ["Zr", 0.835, 0.1597, 0.8017], ["O", 0.688, 0.4977, 0.7228], ["O", 0.8002, 0.1297, 0.8515], ["O", 0.6455, 0.8389, 0.9637]]}, "structure_after_r2scan": {"lattice_angstrom": [[9.228, 5.328, 0.0], [-9.228, 5.328, 0.0], [0.0, 0.0, 44.992]], "sites_fractional": [["Si", 0.999, 0.4979, 0.6096], ["Si", 0.1621, 0.831, 0.6084], ["Si", 0.0015, 0.9995, 0.6091], ["Si", 0.166, 0.332, 0.6103], ["Si", 0.3306, 0.665, 0.609], ["Si", 0.335, 0.1663, 0.6094], ["Si", 0.5025, 0.4999, 0.6103], ["Si", 0.6666, 0.8306, 0.609], ["Si", 0.4933, 0.9937, 0.6085], ["Si", 0.6646, 0.3292, 0.609], ["Si", 0.8348, 0.6676, 0.6087], ["Si", 0.8308, 0.1622, 0.6093], ["C", 0.1644, 0.6641, 0.595], ["C", 0.331, 0.9984, 0.5947], ["C", 0.1674, 0.1672, 0.5958], ["C", 0.3334, 0.4982, 0.5965], ["C", 0.4988, 0.8303, 0.5953], ["C", 0.5007, 0.3336, 0.5955], ["C", 0.6659, 0.6647, 0.5951], ["C", 0.8335, 0.9987, 0.5954], ["C", 0.664, 0.162, 0.5958], ["C", 0.8325, 0.4975, 0.5956], ["C", 0.9987, 0.8337, 0.5945], ["C", 0.9986, 0.3301, 0.596], ["Si", 0.166, 0.666, 0.5532], ["Si", 0.3328, 0.9998, 0.5531], ["Si", 0.1668, 0.1669, 0.5535], ["Si", 0.3335, 0.4994, 0.5537], ["Si", 0.4996, 0.8326, 0.5533], ["Si", 0.5003, 0.3338, 0.5534], ["Si", 0.6662, 0.666, 0.5533], ["Si", 0.8335, 0.9998, 0.5533], ["Si", 0.6661, 0.1657, 0.5533], ["Si", 0.8332, 0.4996, 0.5534], ["Si", 0.9997, 0.8336, 0.553], ["Si", 0.9998, 0.3325, 0.5535], ["C", 0.1667, 0.5, 0.5393], ["C", 0.3333, 0.8333, 0.5393], ["C", 0.1667, 1.0, 0.5393], ["C", 0.3333, 0.3333, 0.5393], ["C", 0.5, 0.6667, 0.5393], ["C", 0.5, 0.1667, 0.5393], ["C", 0.6667, 0.5, 0.5393], ["C", 0.8333, 0.8333, 0.5393], ["C", 0.6667, 1.0, 0.5393], ["C", 0.8333, 0.3333, 0.5393], ["C", 0.0, 0.6667, 0.5393], ["C", 0.0, 0.1667, 0.5393], ["Si", 0.1667, 0.5, 0.4972], ["Si", 0.3333, 0.8333, 0.4972], ["Si", 0.1667, 1.0, 0.4972], ["Si", 0.3333, 0.3333, 0.4972], ["Si", 0.5, 0.6667, 0.4972], ["Si", 0.5, 0.1667, 0.4972], ["Si", 0.6667, 0.5, 0.4972], ["Si", 0.8333, 0.8333, 0.4972], ["Si", 0.6667, 1.0, 0.4972], ["Si", 0.8333, 0.3333, 0.4972], ["Si", 0.0, 0.6667, 0.4972], ["Si", 0.0, 0.1667, 0.4972], ["C", 0.1667, 0.6667, 0.4832], ["C", 0.3333, 0.0, 0.4832], ["C", 0.1667, 0.1667, 0.4832], ["C", 0.3333, 0.5, 0.4832], ["C", 0.5, 0.8333, 0.4832], ["C", 0.5, 0.3333, 0.4832], ["C", 0.6667, 0.6667, 0.4832], ["C", 0.8333, 0.0, 0.4832], ["C", 0.6667, 0.1667, 0.4832], ["C", 0.8333, 0.5, 0.4832], ["C", 0.0, 0.8333, 0.4832], ["C", 0.0, 0.3333, 0.4832], ["Si", 0.1667, 0.6667, 0.4412], ["Si", 0.3333, 0.0, 0.4412], ["Si", 0.1667, 0.1667, 0.4412], ["Si", 0.3333, 0.5, 0.4412], ["Si", 0.5, 0.8333, 0.4412], ["Si", 0.5, 0.3333, 0.4412], ["Si", 0.6667, 0.6667, 0.4412], ["Si", 0.8333, 0.0, 0.4412], ["Si", 0.6667, 0.1667, 0.4412], ["Si", 0.8333, 0.5, 0.4412], ["Si", 0.0, 0.8333, 0.4412], ["Si", 0.0, 0.3333, 0.4412], ["C", 1.0, 0.5, 0.4273], ["C", 0.1667, 0.8333, 0.4273], ["C", 0.0, 0.0, 0.4273], ["C", 0.1667, 0.3333, 0.4273], ["C", 0.3333, 0.6667, 0.4273], ["C", 0.3333, 0.1667, 0.4273], ["C", 0.5, 0.5, 0.4273], ["C", 0.6667, 0.8333, 0.4273], ["C", 0.5, 1.0, 0.4273], ["C", 0.6667, 0.3333, 0.4273], ["C", 0.8333, 0.6667, 0.4273], ["C", 0.8333, 0.1667, 0.4273], ["Si", 1.0, 0.5, 0.3852], ["Si", 0.1667, 0.8333, 0.3852], ["Si", 0.0, 0.0, 0.3852], ["Si", 0.1667, 0.3333, 0.3852], ["Si", 0.3333, 0.6667, 0.3852], ["Si", 0.3333, 0.1667, 0.3852], ["Si", 0.5, 0.5, 0.3852], ["Si", 0.6667, 0.8333, 0.3852], ["Si", 0.5, 1.0, 0.3852], ["Si", 0.6667, 0.3333, 0.3852], ["Si", 0.8333, 0.6667, 0.3852], ["Si", 0.8333, 0.1667, 0.3852], ["C", 0.1667, 0.6667, 0.3712], ["C", 0.3333, 0.0, 0.3712], ["C", 0.1667, 0.1667, 0.3712], ["C", 0.3333, 0.5, 0.3712], ["C", 0.5, 0.8333, 0.3712], ["C", 0.5, 0.3333, 0.3712], ["C", 0.6667, 0.6667, 0.3712], ["C", 0.8333, 0.0, 0.3712], ["C", 0.6667, 0.1667, 0.3712], ["C", 0.8333, 0.5, 0.3712], ["C", 0.0, 0.8333, 0.3712], ["C", 0.0, 0.3333, 0.3712], ["H", 0.1667, 0.6667, 0.3474], ["H", 0.3333, 0.0, 0.3474], ["H", 0.1667, 0.1667, 0.3474], ["H", 0.3333, 0.5, 0.3474], ["H", 0.5, 0.8333, 0.3474], ["H", 0.5, 0.3333, 0.3474], ["H", 0.6667, 0.6667, 0.3474], ["H", 0.8333, 0.0, 0.3474], ["H", 0.6667, 0.1667, 0.3474], ["H", 0.8333, 0.5, 0.3474], ["H", 0.0, 0.8333, 0.3474], ["H", 0.0, 0.3333, 0.3474], ["Si", 0.003, 0.5012, 0.9998], ["Si", 0.1703, 0.8347, 0.0009], ["Si", 0.0013, 0.9999, 0.0019], ["Si", 0.163, 0.3314, 0.9998], ["Si", 0.3341, 0.6654, 0.9998], ["Si", 0.3276, 0.1643, 1.0], ["Si", 0.4992, 0.4984, 0.9983], ["Si", 0.6643, 0.8358, 0.9995], ["Si", 0.4997, 0.0093, 0.9996], ["Si", 0.6737, 0.3375, 0.0002], ["Si", 0.8371, 0.6704, 0.9992], ["Si", 0.8316, 0.1681, 0.9998], ["C", 0.1689, 0.6668, 0.0138], ["C", 0.3328, 0.0021, 0.0146], ["C", 0.1651, 0.1679, 0.0147], ["C", 0.3333, 0.4982, 0.0131], ["C", 0.4987, 0.8371, 0.0131], ["C", 0.5013, 0.3332, 0.0126], ["C", 0.6666, 0.6674, 0.0122], ["C", 0.8325, 1.0, 0.0137], ["C", 0.6678, 0.1699, 0.0143], ["C", 0.8372, 0.5045, 0.0136], ["C", 0.0015, 0.8333, 0.0144], ["C", 0.9993, 0.334, 0.014], ["Si", 0.1672, 0.6664, 0.0558], ["Si", 0.3333, 0.0004, 0.0561], ["Si", 0.1664, 0.1671, 0.0562], ["Si", 0.3333, 0.4993, 0.0555], ["Si", 0.4995, 0.8342, 0.0555], ["Si", 0.5002, 0.3332, 0.0553], ["Si", 0.6665, 0.6665, 0.0552], ["Si", 0.8329, 0.9999, 0.0558], ["Si", 0.6667, 0.1672, 0.056], ["Si", 0.8341, 0.5009, 0.0558], ["Si", 0.0, 0.8329, 0.0562], ["Si", 0.9998, 0.3334, 0.0558], ["C", 0.1667, 0.5, 0.0698], ["C", 0.3333, 0.8333, 0.0698], ["C", 0.1667, 1.0, 0.0698], ["C", 0.3333, 0.3333, 0.0698], ["C", 0.5, 0.6667, 0.0698], ["C", 0.5, 0.1667, 0.0698], ["C", 0.6667, 0.5, 0.0698], ["C", 0.8333, 0.8333, 0.0698], ["C", 0.6667, 1.0, 0.0698], ["C", 0.8333, 0.3333, 0.0698], ["C", 0.0, 0.6667, 0.0698], ["C", 0.0, 0.1667, 0.0698], ["Si", 0.1667, 0.5, 0.1119], ["Si", 0.3333, 0.8333, 0.1119], ["Si", 0.1667, 1.0, 0.1119], ["Si", 0.3333, 0.3333, 0.1119], ["Si", 0.5, 0.6667, 0.1119], ["Si", 0.5, 0.1667, 0.1119], ["Si", 0.6667, 0.5, 0.1119], ["Si", 0.8333, 0.8333, 0.1119], ["Si", 0.6667, 1.0, 0.1119], ["Si", 0.8333, 0.3333, 0.1119], ["Si", 0.0, 0.6667, 0.1119], ["Si", 0.0, 0.1667, 0.1119], ["C", 0.1667, 0.6667, 0.1259], ["C", 0.3333, 0.0, 0.1259], ["C", 0.1667, 0.1667, 0.1259], ["C", 0.3333, 0.5, 0.1259], ["C", 0.5, 0.8333, 0.1259], ["C", 0.5, 0.3333, 0.1259], ["C", 0.6667, 0.6667, 0.1259], ["C", 0.8333, 0.0, 0.1259], ["C", 0.6667, 0.1667, 0.1259], ["C", 0.8333, 0.5, 0.1259], ["C", 0.0, 0.8333, 0.1259], ["C", 0.0, 0.3333, 0.1259], ["Si", 0.1667, 0.6667, 0.1679], ["Si", 0.3333, 0.0, 0.1679], ["Si", 0.1667, 0.1667, 0.1679], ["Si", 0.3333, 0.5, 0.1679], ["Si", 0.5, 0.8333, 0.1679], ["Si", 0.5, 0.3333, 0.1679], ["Si", 0.6667, 0.6667, 0.1679], ["Si", 0.8333, 0.0, 0.1679], ["Si", 0.6667, 0.1667, 0.1679], ["Si", 0.8333, 0.5, 0.1679], ["Si", 0.0, 0.8333, 0.1679], ["Si", 0.0, 0.3333, 0.1679], ["C", 1.0, 0.5, 0.1818], ["C", 0.1667, 0.8333, 0.1818], ["C", 0.0, 0.0, 0.1818], ["C", 0.1667, 0.3333, 0.1818], ["C", 0.3333, 0.6667, 0.1818], ["C", 0.3333, 0.1667, 0.1818], ["C", 0.5, 0.5, 0.1818], ["C", 0.6667, 0.8333, 0.1818], ["C", 0.5, 1.0, 0.1818], ["C", 0.6667, 0.3333, 0.1818], ["C", 0.8333, 0.6667, 0.1818], ["C", 0.8333, 0.1667, 0.1818], ["Si", 1.0, 0.5, 0.2239], ["Si", 0.1667, 0.8333, 0.2239], ["Si", 0.0, 0.0, 0.2239], ["Si", 0.1667, 0.3333, 0.2239], ["Si", 0.3333, 0.6667, 0.2239], ["Si", 0.3333, 0.1667, 0.2239], ["Si", 0.5, 0.5, 0.2239], ["Si", 0.6667, 0.8333, 0.2239], ["Si", 0.5, 1.0, 0.2239], ["Si", 0.6667, 0.3333, 0.2239], ["Si", 0.8333, 0.6667, 0.2239], ["Si", 0.8333, 0.1667, 0.2239], ["C", 0.1667, 0.6667, 0.2379], ["C", 0.3333, 0.0, 0.2379], ["C", 0.1667, 0.1667, 0.2379], ["C", 0.3333, 0.5, 0.2379], ["C", 0.5, 0.8333, 0.2379], ["C", 0.5, 0.3333, 0.2379], ["C", 0.6667, 0.6667, 0.2379], ["C", 0.8333, 0.0, 0.2379], ["C", 0.6667, 0.1667, 0.2379], ["C", 0.8333, 0.5, 0.2379], ["C", 0.0, 0.8333, 0.2379], ["C", 0.0, 0.3333, 0.2379], ["H", 0.1667, 0.6667, 0.2617], ["H", 0.3333, 0.0, 0.2617], ["H", 0.1667, 0.1667, 0.2617], ["H", 0.3333, 0.5, 0.2617], ["H", 0.5, 0.8333, 0.2617], ["H", 0.5, 0.3333, 0.2617], ["H", 0.6667, 0.6667, 0.2617], ["H", 0.8333, 0.0, 0.2617], ["H", 0.6667, 0.1667, 0.2617], ["H", 0.8333, 0.5, 0.2617], ["H", 0.0, 0.8333, 0.2617], ["H", 0.0, 0.3333, 0.2617], ["Dy", 0.0691, 0.2299, 0.743], ["O", 0.8369, 0.67, 0.6445], ["O", 0.6917, 0.352, 0.9632], ["Dy", 0.4793, 0.8576, 0.9372], ["O", 0.8872, 0.9009, 0.9127], ["Dy", 0.4257, 0.903, 0.807], ["O", 0.4997, 0.4939, 0.9609], ["O", 0.1721, 0.8377, 0.9647], ["O", 0.3599, 0.8362, 0.7599], ["O", 0.9951, 0.145, 0.6968], ["O", 0.5827, 0.1402, 0.8131], ["O", 0.1264, 0.4462, 0.7065], ["Zr", 0.05, 0.8659, 0.9356], ["O", 0.6203, 0.8838, 0.8975], ["Dy", 0.6343, 0.131, 0.677], ["O", 0.6584, 0.9455, 0.7892], ["O", 0.1231, 0.0557, 0.7554], ["O", 0.8577, 0.2263, 0.7577], ["O", 0.8892, 0.7844, 0.7925], ["O", 0.1336, 0.2622, 0.9018], ["O", 0.6884, 0.9754, 0.6976], ["Dy", 0.3412, 0.5154, 0.6769], ["O", 0.6606, 0.3201, 0.6458], ["O", 0.3408, 0.6599, 0.9631], ["O", 0.6262, 0.7012, 0.7514], ["O", 0.8278, 0.1664, 0.9639], ["Dy", 0.0046, 0.4011, 0.8605], ["Dy", 0.7128, 0.3082, 0.7413], ["Dy", 0.4711, 0.4514, 0.7455], ["O", 0.3255, 0.6649, 0.6456], ["Dy", 0.2032, 0.6083, 0.7431], ["O", 0.5099, 0.5035, 0.6479], ["Dy", 0.6768, 0.6891, 0.9317], ["O", 0.8126, 0.3316, 0.6968], ["O", 0.4704, 0.5594, 0.9021], ["Dy", 0.644, 0.7318, 0.8008], ["O", 0.2434, 0.9606, 0.7992], ["Dy", 0.5678, 0.8785, 0.737], ["O", 0.6768, 0.8334, 0.6451], ["Dy", 0.2685, 0.4876, 0.9276], ["O", 0.6838, 0.3822, 0.8433], ["O", 0.4791, 0.9815, 0.6453], ["Dy", 0.8403, 0.697, 0.7423], ["O", 0.1882, 0.9723, 0.9019], ["Dy", 0.1841, 0.7864, 0.8788], ["O", 0.4692, 0.2523, 0.7631], ["Dy", 0.2937, 0.4445, 0.8129], ["Dy", 0.8194, 0.9339, 0.8694], ["O", 0.0033, 0.6827, 0.9123], ["O", 0.2966, 0.6971, 0.9043], ["O", 0.3403, 0.1709, 0.6453], ["O", 0.4991, 0.0281, 0.9634], ["Dy", 0.4454, 0.7078, 0.8678], ["Dy", 0.6106, 0.1527, 0.8627], ["O", 0.8498, 0.8005, 0.7019], ["Dy", 0.9698, 0.139, 0.9369], ["O", 0.0056, 0.0071, 0.646], ["O", 0.0038, 0.5012, 0.9633], ["Dy", 0.3016, 0.8289, 0.6735], ["Dy", 0.2288, 0.1618, 0.8744], ["O", 0.3159, 0.1614, 0.9641], ["O", 0.4155, 0.916, 0.8568], ["O", 0.8473, 0.6805, 0.9617], ["O", 0.1644, 0.3383, 0.648], ["O", 0.3243, 0.3342, 0.7081], ["O", 0.6923, 0.5007, 0.9129], ["O", 0.0068, 0.9962, 0.9652], ["Zr", 0.8664, 0.4854, 0.9314], ["O", 0.2347, 0.4803, 0.8566], ["O", 0.0435, 0.0069, 0.8453], ["O", 0.1515, 0.3227, 0.9631], ["O", 0.9526, 0.3779, 0.8128], ["O", 0.0128, 0.6277, 0.757], ["O", 0.5473, 0.0932, 0.7248], ["Zr", 0.5472, 0.3191, 0.806], ["O", 0.2496, 0.9696, 0.7022], ["Zr", 0.8306, 0.9378, 0.6757], ["O", 0.6663, 0.7157, 0.8517], ["Dy", 0.3219, 0.0247, 0.7472], ["O", 0.9986, 0.4841, 0.6461], ["O", 0.4696, 0.2358, 0.8899], ["Dy", 0.1951, 0.1216, 0.6798], ["O", 0.8271, 0.1576, 0.6471], ["O", 0.0097, 0.1486, 0.7958], ["O", 0.3809, 0.7056, 0.7087], ["Dy", 0.6985, 0.5052, 0.6717], ["Dy", 0.5798, 0.4691, 0.8713], ["O", 0.3778, 0.3026, 0.8365], ["Zr", 0.9827, 0.3333, 0.6747], ["O", 0.2453, 0.4425, 0.7641], ["Dy", 0.9364, 0.5745, 0.8039], ["O", 0.1555, 0.8277, 0.6441], ["O", 0.8694, 0.3513, 0.9013], ["O", 0.7311, 0.4458, 0.7823], ["O", 0.4237, 0.6911, 0.8165], ["O", 0.0475, 0.6219, 0.8476], ["Dy", 0.4973, 0.293, 0.9384], ["O", 0.5087, 0.4936, 0.7959], ["Zr", 0.068, 0.9836, 0.7993], ["Zr", 0.8306, 0.1618, 0.8008], ["O", 0.6766, 0.4894, 0.7218], ["O", 0.8071, 0.1303, 0.8498], ["O", 0.6508, 0.8329, 0.9627]]}, "definitions": "The barrier for holes is the channel's valence edge less the insulator's, and that for electrons is the insulator's conduction edge less the channel's. By our own rule, the glass's valence edge passes over one filled level for every 20 anions, which in oxides usually puts it 0.2 to 0.7 eV under the highest, and with nitrogen can put it further. Its conduction edge passes over up to as many empty levels that are spread over fewer than ten atoms.", "notes_on_the_results": {"caveats": ["Half or more of this design's stacks partly crystallised, so its mean barriers aren't those of a wholly amorphous insulator."]}, "run_times": ["r²SCAN and HSE06 on the channel's crystal in our DFT code (8 atoms): 8 s on 16 vCPUs (Intel Xeon).", "melt, quench and vibrations of the glass with PET-MAD, 6 runs (104 atoms): 1,072 to 2,290 s each on 4 vCPUs (AMD EPYC, Intel Xeon).", "r²SCAN relaxation of the glass in our DFT code, 6 runs (104 atoms): 164 to 837 s each on 16 vCPUs (Intel Xeon).", "levels of the glass in our DFT code, once with HSE06 and twice with dielectric-dependent PBE0, 6 runs (104 atoms): 377 to 529 s each on 16 vCPUs (Intel Xeon).", "melt and quench of the insulator on the channel with PET-MAD, 10 runs (271 atoms): 1,021 to 1,527 s each on 16 vCPUs (AMD EPYC, Intel Xeon).", "r²SCAN relaxation of the stack in our DFT code, 10 runs (367 atoms): 317 to 722 s each on 16 vCPUs (Intel Xeon)."]}